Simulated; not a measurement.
{"formula": "SiS2", "space_group": "P2_1/c", "property": "self-trapping of a carrier as a small polaron", "of": {"carrier": "electron"}, "method": {"name": "r²SCAN supercell at one k-point, searched from several distortions in PBEsol, with the carrier's self-interaction avoided by taking its energy from an orbital of the distorted, neutral cell and its forces from a run with a twentieth of it, and corrected for the cell's size", "program": "VASP 6.6.1, with our DFT code for the permittivities, and pydefect 0.10.1 for the correction", "known_error": "In 34 cases in oxides and halides, of which only three were free holes, it agreed with measurement on whether a carrier traps itself."}, "notes": ["A starting distortion around a single atom was calculated for Si, and for no other element.", "The remaining notes are on the crystal's structure and ground state.", "The gap in r²SCAN is typically 20 to 30% too narrow, by our tests."], "caution": "The crystal's structure or ground state is in some doubt; see the notes after the results.", "structure": {"cell": {"a": 7.39, "b": 7.52, "c": 15.081, "beta": 101.89}, "sites": [["Si", "4e", 0.0591, 0.1406, 0.3365], ["Si", "4e", 0.1966, 0.1294, 0.6645], ["Si", "4e", 0.3653, 0.1295, 0.0009], ["S", "4e", 0.0863, 0.611, 0.9036], ["S", "4e", 0.0894, 0.1276, 0.921], ["S", "4e", 0.2242, 0.6228, 0.2308], ["S", "4e", 0.2554, 0.1409, 0.2495], ["S", "4e", 0.4054, 0.1372, 0.5843], ["S", "4e", 0.4143, 0.6184, 0.5713]], "relaxed_in": "r²SCAN", "starting_structure": "a calculated one from the Materials Project"}, "values": {"trapping_energy_eV": 0.0}, "ground_state": {"method": "r²SCAN", "program": "our DFT code", "energy_above_hull_meV_per_atom": 18, "magnetic_order": "none"}, "notes_on_the_results": {"notes": ["The supercell has 72 atoms, and its images lie 10.5 Å apart. In that cell, at one mean-value k-point, away from Γ, VASP relaxed four starting distortions with PBEsol, and then with r²SCAN the lowest that stayed localised and the likeliest that didn't. In r²SCAN, at that k-point, the undistorted cell's lowest empty orbital is 56% on Si and 44% on S, counting only what lies within spheres about the atoms, which would miss much of it if it is s-like. The electron's level is the energy of the lowest empty orbital of the distorted, neutral cell.", "A localised electron is only metastable, and costs 0.07 eV more than a free one at the conduction-band bottom. So the trapping energy is given as 0, though that cost is within this method's error. Its level lies 0.89 eV below that edge, and the distortion costs 0.96 eV.", "33% of its orbital is on one Si, with 46% in all on three S nearby. The Si's 4 bonds to S, of 2.14 Å, lengthen by between 0.05 and 0.18 Å. At one S, the angle between its two bonds closes from 109° to 100°.", "These energies already include pydefect's correction for the cell's small size, mostly for the ions' polarisation beyond it. It lowers the electron's energy by 0.09 eV and deepens its level by 0.17 eV, but those parts depend on the supercell, and only the totals belong to the crystal. The correction uses a high-frequency permittivity of 4.2 to 4.6 by axis, and a static permittivity of 5.5 to 6.4 by axis.", "The remaining notes are on the crystal's structure and ground state.", "The crystal lies 18 meV per atom above another structure of this formula, one built by analogy with a form of GeS₂, in space group P2_1/c too, whose strongest bonds, judged by their lengths, form layers.", "Another structure of this formula, a measured one (COD 1010272) in space group Ibam, whose strongest bonds, judged by their lengths, form chains, lies 16 meV per atom below the crystal."]}, "run_times": {"this_property": ["Our DFT code, r²SCAN single point (36 atoms, 12 k-points): 10 s on 4 vCPUs (AMD EPYC).", "Our DFT code, r²SCAN DFPT Γ-point phonons, permittivity and Born charges with their ground state (36 atoms, 12 k-points, further k-points of its own for the field's response): 2.0 min on 16 vCPUs (AMD EPYC).", "pydefect, finite-size charge corrections, 6 runs: 2 to 6 s each on 4 vCPUs (AMD EPYC), summing to 22 s."]}}